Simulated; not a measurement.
{"formula": "Rh2MnAl", "space_group": "Fm-3m", "property": "optical response and colour of a metal", "method": {"name": "r²SCAN", "program": "dft", "known_error": "In our tests on 21 metals, its reflectance near 633 nm missed the measured one by 4 percentage points in the median, but by 19 to 28 in copper, TiN and AuAl₂, and in an earlier test by 38 in VN."}, "notes": ["The spectrum is that of independent particles, without local fields or spin–orbit coupling. The free electrons' damping isn't calculated, but taken as 0.1 eV. The transitions between bands are smeared by 0.1 eV, and their lifetimes, which would smooth peaks and dips, are left out.", "A reflectance is a flat surface's at normal incidence, and the colour is that of its mirror reflection in daylight. They and ε are means over polarisations. The film is free-standing and has that mean ε, and the sunlight is AM1.5G. The sphere is far smaller than the wavelength, and a value for a range is a mean over photon energy.", "These are the figures of the magnetic order that is given, and can change much with that order. The plasma energy and colour can be far off if the moments are false. Its magnetic order, with its orbitals, has less symmetry than the structure, and so adds to any difference between polarisations. Domains, or warmth, would average that part out.", "The lowest plasmon is taken as the first energy at which ε₁ rises through zero with an ε₂ under 2, or under 5 if that zero is sharp. The strongest peak of energy loss can lie far higher. Over 8 eV ε₁ often grazes zero, so the plasmon can be many eV wide, and another zero could have counted. Its energy hasn't been tested against measurement.", "The remaining notes are on the crystal's structure and ground state.", "r²SCAN can give a metal moments that are too large, or that the real one lacks, and can choose the wrong order."], "structure": {"cell": {"a": 6.013}, "sites": [["Rh", "8c", 0.25, 0.25, 0.25], ["Mn", "4a", 0, 0, 0], ["Al", "4b", 0.5, 0.5, 0.5]], "relaxed_in": "r²SCAN", "starting_structure": "a calculated one from the Materials Project"}, "values": {"unscreened_plasma_energy_of_free_electrons_eV": 4.21, "polarisation_of_plasmon_and_onset": "in the direction in which the crystal conducts best", "lowest_plasmon_eV": 17.53, "interband_onset_eV": null, "reflectance_percent": {"450 nm": 50, "550 nm": 51, "633 nm": 51, "650 nm": 52}, "permittivity_at_633_nm": {"ε1": 2.3, "ε2": 19}, "interband_ε2": {"0.5 eV": 36, "0.75 eV": 27, "1 eV": 30, "1.25 eV": 26, "1.5 eV": 23, "2 eV": 19, "3 eV": 13, "5 eV": 7.0}, "colour_CIELAB": {"L*": 76, "a*": 0, "b*": 1, "C*": 1}, "sunlight_absorbed_by_an_opaque_piece_percent": 45, "daylight_through_a_10_nm_film_percent": 24, "width_of_hyperbolic_range_eV": null, "absorption_of_a_small_sphere_in_water_um2_per_um3": {"400 to 700 nm": 15, "700 to 1350 nm": 5.4}, "mean_interband_ε2_from_800_to_2500_nm": 28}, "ground_state": {"method": "r²SCAN", "program": "dft", "energy_above_hull_meV_per_atom": 0, "magnetic_order": "antiferromagnetic"}, "notes_on_the_results": {"notes": ["The free electrons' plasma energy is 4.21 eV (4.4 at 45° from b, 4.4 at 35° from a and 3.7 at 55° from c). The plasmon is given for light polarised in the direction in which the crystal conducts best. That polarisation's ε₁ first rises through zero at 1.43 eV, but with an ε₂ of 22 that is too damped to count as a plasmon. The lowest zero that is sharp, or has little loss, is the plasmon at 17.53 eV.", "Up to 8 eV, the mean ε₂ of the transitions between bands has a local peak of 8.6 at 5.6 eV. For light polarised in the direction in which the crystal conducts best, the ε₂ of the transitions between bands is already over 1 at 0.3 eV, the lowest energy that is looked at, so no onset is given. A clear window, in which it stays under 1 just above the plasmon, is looked for only where the plasmon lies under 5 eV.", "The absorption of a small sphere of it in water has no strong, clear peak between 0.5 and 5 eV, but rises to 76 μm² per μm³ by 5 eV. The sphere's plasmon needs ε₁ near −3.5 and a small ε₂.", "From 0.71 eV to 1.43 eV, ε₁ is negative for one polarisation and positive for another, and that is the widest of several such stretches. But to count as hyperbolic it has to be larger in size than ε₂ in both, and no such range is 0.05 eV wide. Within that stretch it comes nearest at 0.79 eV, where ε is −6.8 + 33i at 36° from a and 5.1 + 28i at 55° from c.", "The order of its spins splits polarisations that the structure makes alike, so its contrast between polarisations and any hyperbolic range may owe something to that order, and aren't given as values."]}, "run_times": {"this_property": ["r²SCAN single point with independent-particle optics (8 atoms, 2,048 k-points, 65 empty bands, spin-polarised): 13 min on 16 vCPUs (Intel Xeon)."]}}